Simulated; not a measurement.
{"formula": "LaMgGa", "space_group": "P-62m", "property": "pair of antisites", "of": {"defect": "Ga and Mg on each other's sites", "charge": 0}, "method": {"name": "r²SCAN supercell, relaxed in a fixed cell", "program": "dft", "known_error": "It wasn't checked against measurement; in our tests larger cells changed it by up to 0.52 eV, and may change it by more where the two atoms aren't neighbours or leave their sites."}, "notes": ["Two nearby atoms of unlike elements, from among Ga, La and Mg, were exchanged in a supercell of 54 atoms that repeats every 9.3 Å, and all atoms were relaxed in the fixed cell.", "An element's sites are numbered in the order in which the structure lists them."], "structure": {"cell": {"a": 7.582, "c": 4.63}, "sites": [["La", "3f", 0.4234, 0, 0], ["Mg", "3g", 0.7589, 0, 0.5], ["Ga", "1a", 0, 0, 0], ["Ga", "2d", "1/3", "2/3", 0.5]], "relaxed_in": "r²SCAN", "starting_structure": "a measured one from the Crystallography Open Database"}, "values": {"energy_to_exchange_two_nearby_atoms_eV": 1.02}, "ground_state": {"method": "r²SCAN", "program": "dft", "energy_above_hull_meV_per_atom": 0, "magnetic_order": "none"}, "notes_on_the_results": {"notes": ["The cheapest pair that stays exchanged is Ga1–Mg (2.95 Å), whose exchange takes 1.02 eV.", "The mean distance to the atoms that were nearest to each site goes from 3.04 to 3.08 Å with Mg on Ga1's site (3 La, 1 Ga and 5 Mg, which end at 2.90 to 3.32 Å) and from 3.02 to 3.02 Å with Ga on Mg's site (3 Mg and 3 Ga, which end at 2.87 to 3.24 Å).", "A learned potential (PET-OMat) gave DFT its first guesses, and found no other low minimum by pushing the atoms around this pair, leaving aside any in which it goes back. Also relaxed: Ga2–Mg (2.94 Å), 0.46 eV higher; La–Mg (3.44 Å), 0.65 eV higher; La–Mg (3.62 Å), 0.86 eV higher; Ga2–La (6.61 Å) from its first guess, 4.03 eV higher; Ga2–La (5.90 Å) from its first guess, 4.08 eV higher; Ga2–La (5.90 Å) from a pushed guess, 4.14 eV higher; Ga2–La (6.61 Å) from a pushed guess, 4.16 eV higher; Ga1–La (4.37 Å), 4.27 eV higher. Part of that comparison is only on the relaxation's coarser k-points. Ga2–La (3.24 Å) and Ga1–La (3.21 Å) don't count, since on relaxing one of the two atoms goes back to its own site."]}, "run_times": {"this_property": ["The learned potential PET-OMat, relaxations of a supercell with an antisite pair, 2 runs (54 atoms): 39 s (6 defect positions) and 55 s (3 defect positions) on 16 vCPUs (AMD EPYC).", "r²SCAN relaxation in a fixed cell, 13 runs (54 atoms, 12 k-points): from 35 s (4 steps) to 2.2 min (9 steps) on 16 vCPUs (AMD EPYC), summing to 16 min.", "r²SCAN single point, 2 runs (9 atoms): 9 s (72 k-points) and 32 s (1,050 k-points) on 4 vCPUs (AMD EPYC).", "r²SCAN single point, 5 runs (54 atoms, 175 k-points): 3.6 to 7.8 min each on 16 vCPUs (AMD EPYC), summing to 29 min.", "Together these used 13 vCPU-hours.", "Its runs, timed or not, include those on the perfect crystal."]}}